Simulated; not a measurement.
{"property": "hyperfine couplings of a paramagnetic defect, as ESR and ENDOR would see them", "host": "germanium", "formula": "Ge", "defect": "Y on a site of Ge", "symbol": "Y_Ge", "charge": 0, "spin_S": "1/2", "method": "Every coupling is calculated by DFT, and not measured, in the plane-wave PAW program VASP 6.6.1 (a patched build), with the tensors as in Szász, Hornos, Marsman and Gali (Phys. Rev. B 88, 075202). Each is under its method's name: the screened hybrid HSE06; DD-PBE0, an unscreened hybrid with a share of 1/ε∞ = 0.065 of exact exchange (with ε∞ from HSE06 in our DFT code); the meta-GGA r²SCAN; or the GGA PBEsol. With less exact exchange a trapped carrier tends to spread further. The cell has 216 sites, on the measured lattice (at 298 K, doi:10.1107/S0021889875010965), with one mean-value k-point, a cutoff of 400 eV and the PAW files Ge_GW and Y_sv. The starting structure and the spin came from an earlier search over sites, shapes and spins, in r²SCAN and HSE06 in our DFT code. HSE06 relaxed it at that spin, aiming at forces under 0.05 eV/Å. Each method was then made self-consistent at that one structure and spin, from HSE06's orbitals. To show the one k-point's error, which is probably smaller in the hybrids, PBEsol was also run on a 2×2×2 Monkhorst–Pack mesh. It leaves out the frozen core's polarisation at Ge and Y. No quadrupole coupling is given for Ge, as the field gradient there depends too much on the PAW file or on spin–orbit coupling. The calculation is scalar-relativistic, with no spin–orbit coupling, and so has no g shift and no orbital term. It has no vibrations either. Nuclear spins, moments and abundances are from EasySpin's table, after Stone (IAEA INDC(NDS)-0658 and 0650).", "lab_check": "For nuclei other than transition-metal guests' own, the method passed its check against 73 measured couplings of 45 centres: HSE06's median error in a coupling's size was 7%, with 65 within 30%. DD-PBE0's was 7%, r²SCAN's 10% and PBEsol's 19%. HSE06's median error in 16 measured quadrupole couplings' sizes was 8%, and 58 of 71 centres had the point group of their source's model. Signs weren't checked, and many of the measured values were read from abstracts or from others' tables. Another 8 measured centres have no finished calculation.", "known_error": "In tests in HSE06 on a few centres, the largest coupling of the atom with the most spin changed by up to 7% in a cell twice as large (5 centres, in SiC, AlN, Si₃N₄ and HfO₂), by up to 3% with a higher cutoff and finer grids (9 centres), and by under 1% when relaxed further (10). In the first two of those tests, weaker couplings changed by up to 11% and 6%. All of those were at the Γ point. For five more centres in smaller cells of InGaZnO₄, In₂O₃ and ZnO, three of them at a mean-value point, the higher cutoff and finer grids changed none by over 4%. In narrower gaps the spin reaches further, and the errors are larger: for Se⁺ in Si, in PBEsol, 512 sites on a mesh changed the nearest Si's coupling by about 20%, and a weaker one by over a factor of two. Each PAW file was tested on a few small radicals or free ions, against all-electron X2C in PySCF in the same functional, with the coupling's operator by our own code. Each isotope below has VASP's error in a for the worst test with s-like spin, and for the worst with pure p or d spin, whose a comes from polarisation alone, where there was such a test. Those errors are percentages of the all-electron HSE06 value, and a positive one lies on the side away from zero. With p or d spin, much of r²SCAN's and PBEsol's difference from HSE06 in a is this error in the core's treatment, so b and the atoms' spins compare the functionals more fairly. The field gradients weren't tested in that way. Quadrupole couplings of B, Zn, Ga, Ge and In may be somewhat off. Searching 47 defects again, with three times the random moves, found a state that was over 0.1 eV lower at 5 of their 154 stable charges (3%), all in oxides.", "definitions": "Couplings are for H = S·A·I, with the state's whole spin S, and include the sign of the isotope's magnetic moment. The isotropic part a is the contact term. The axial part b is half of the dipolar principal value of largest size, so an axial tensor has a + 2b along its axis and a − b across it. At g = 2, 28.0 MHz splits a line by 1 mT. Vzz is the electric field gradient's principal value of largest size, and η is |Vxx − Vyy|/|Vzz|. In the methods other than HSE06, b and Vzz are from the principal values whose axes lie nearest to HSE06's. An atom's spin is the net spin, in electrons, of all the space that is nearer to it than to any other atom, so a vacancy's is shared among its neighbours. The parts by angular momentum are those within its PAW sphere, which misses much of a diffuse orbital and can take in some of a neighbour's. Places are in Å from the defect's middle. They and the axes are in the Cartesian frame of the primitive cell below. A small v is a vacancy.", "notes": ["In the search this charge was never the lowest, at any Fermi level in the gap, so it would be seen only out of equilibrium, as after light or irradiation.", "In HSE06 16% of the net spin lies on the half of the cell's atoms that are furthest from the defect and from its main spins, so its couplings probably depend on the cell's size.", "In PBEsol on the mesh a level is partly filled, or a filled one lies above an empty one, so there the state isn't a gapped ground state at this spin.", "In PBEsol the largest coupling of the atom with the most spin differs between the one k-point and the mesh by 22% of the larger, so the other methods' values may be rough too."], "structure_in_HSE06": {"in_words": "One Y lies between the sites, with 10 Ge at 2.69 to 3.58 Å. A 4-fold site of Ge is empty, 1.65 Å from the Y.", "atoms_as_element_x_y_z_spin": ["Y 0.47 0.47 0.49 0.01", "Ge -1.58 -1.58 -1.61 0.18", "Ge 0.87 0.87 -2.14 0.06", "Ge 0.91 -2.15 0.88 0.06", "Ge -2.15 0.91 0.88 0.06", "Ge 2.39 -0.61 2.37 0.03", "Ge -0.61 2.39 2.37 0.03", "Ge 2.38 2.38 -0.63 0.03", "Ge 0.92 0.92 3.73 0.00", "Ge 3.75 0.93 0.91 0.00", "Ge 0.93 3.75 0.91 0.00"]}, "spin_on_all_atoms_by_element": {"HSE06": {"Ge": 0.99, "Y": 0.01}, "DD-PBE0": {"Ge": 0.99, "Y": 0.01}, "r²SCAN": {"Ge": 0.99, "Y": 0.01}, "PBEsol": {"Ge": 0.98, "Y": 0.01}, "PBEsol on the mesh": {"Ge": 0.98, "Y": 0.02}}, "isotopes": {"⁸⁹Y": {"I": "1/2", "γ/2π_MHz/T": -2.095, "natural_abundance_percent": 100.0, "tests_on_radicals": {"with pure d spin": "none", "with s-like spin": {"all_electron_a_in_HSE06_MHz": -782, "VASP's_error_percent": {"HSE06": 3, "r²SCAN": 4, "PBEsol": 3}}, "VASP's_error_in_b_in_HSE06_percent": 8}}, "⁷³Ge": {"I": "9/2", "γ/2π_MHz/T": -1.49, "Q_barn": -0.19, "natural_abundance_percent": 7.73, "tests_on_radicals": {"with s-like spin": {"all_electron_a_in_HSE06_MHz": -209, "VASP's_error_percent": {"HSE06": 1, "r²SCAN": -2, "PBEsol": 1}}, "with pure p spin": {"all_electron_a_in_HSE06_MHz": -60.2, "VASP's_error_percent": {"HSE06": -3, "r²SCAN": -14, "PBEsol": 0}}, "VASP's_error_in_b_in_HSE06_percent": 1}}}, "about_the_shells": "No symmetry was imposed on the runs. The approximate point group has those of the crystal's operations that keep the nearby atoms within 0.07 Å (0.2 Å in a flexible network, if its bonds match), and the main spins and their couplings within 15%, in HSE06 or on a mesh if one was run. Spins and tensors are averaged over it, since the supercell and its k-point often have less symmetry than the defect. Where they split like nuclei by more than that, the group found is too low. A shell is the nuclei of one element that lie about as far from the defect's middle and whose principal values match within about 5% of the largest, by symmetry or by chance. Its values are their mean, and its place, neighbours and axis are those of one of them. Only the defect's own atoms, those with the most spin and the most strongly coupled are given, and none that lies nearly as close to the defect's image in the next cell. The values are for one frozen structure, whose spin can be gathered on fewer atoms than ESR finds. A real centre that hops or tunnels between like distortions shows their average, and one on another of the host's sites may differ.", "approximate_point_group": "C3v", "shells": [{"nucleus": "⁸⁹Y", "count": 1, "role": "the defect's own", "place_Å": "0.47 0.47 0.49", "from_the_nearest_atom_with_the_most_spin_Å": 3.58, "neighbours": "10 Ge at 2.69 to 3.58 Å", "spin_on_each_atom": {"HSE06": 0.01, "DD-PBE0": 0.014, "r²SCAN": 0.012, "PBEsol": 0.015, "PBEsol on the mesh": 0.018}, "spin_in_its_sphere_in_HSE06": {"s": 0.01, "p": 0.007, "d": -0.008, "f": 0.003}, "isotropic_a_MHz": {"HSE06": -50.6, "DD-PBE0": -42.5, "r²SCAN": -48.2, "PBEsol": -34.8, "PBEsol on the mesh": -27.6}, "axial_b_MHz": {"HSE06": -1.25, "DD-PBE0": -1.01, "r²SCAN": -1.12, "PBEsol": -0.77, "PBEsol on the mesh": -0.59}, "principal_values_in_HSE06_MHz": [-53.1, -49.3, -49.3], "axis_of_b_in_HSE06": "0.58 0.58 0.58"}, {"nucleus": "⁷³Ge", "count": 1, "role": "the one with the most spin in HSE06", "place_Å": "-1.58 -1.58 -1.61", "neighbours": "3 Ge at 2.51 to 2.52 Å and 1 Y at 3.58 Å", "spin_on_each_atom": {"HSE06": 0.178, "DD-PBE0": 0.139, "r²SCAN": 0.152, "PBEsol": 0.119, "PBEsol on the mesh": 0.095}, "spin_in_its_sphere_in_HSE06": {"s": 0.059, "p": 0.069, "d": -0.001}, "isotropic_a_MHz": {"HSE06": -223, "DD-PBE0": -176, "r²SCAN": -193, "PBEsol": -147, "PBEsol on the mesh": -114}, "axial_b_MHz": {"HSE06": -7.27, "DD-PBE0": -5.32, "r²SCAN": -6.3, "PBEsol": -4.34}, "principal_values_in_HSE06_MHz": [-237, -216, -216], "axis_of_b_in_HSE06": "0.58 0.58 0.58"}, {"nucleus": "⁷³Ge", "count": 3, "place_Å": "0.87 0.87 -2.14", "from_the_nearest_atom_with_the_most_spin_Å": 3.51, "neighbours": "3 Ge at 2.41 to 2.61 Å and 1 Y at 2.69 Å", "spin_on_each_atom": {"HSE06": 0.059, "DD-PBE0": 0.051, "r²SCAN": 0.056, "PBEsol": 0.042, "PBEsol on the mesh": 0.037}, "spin_in_its_sphere_in_HSE06": {"s": 0.006, "p": 0.028, "d": 0.001}, "isotropic_a_MHz": {"HSE06": -21.9, "DD-PBE0": -16.9, "r²SCAN": -21.3, "PBEsol": -14.6, "PBEsol on the mesh": -12.1}, "axial_b_MHz": {"HSE06": -3.03, "DD-PBE0": -2.45, "r²SCAN": -2.85, "PBEsol": -1.95, "PBEsol on the mesh": -1.66}, "principal_values_in_HSE06_MHz": [-27.9, -19.1, -18.6], "axis_of_b_in_HSE06": "0.60 0.60 -0.52"}, {"nucleus": "⁷³Ge", "count": 3, "place_Å": "-3.18 -3.18 -0.51", "from_the_nearest_atom_with_the_most_spin_Å": 2.52, "neighbours": "4 Ge at 2.46 to 2.52 Å", "spin_on_each_atom": {"HSE06": 0.034, "DD-PBE0": 0.03, "r²SCAN": 0.03, "PBEsol": 0.027, "PBEsol on the mesh": 0.023}, "spin_in_its_sphere_in_HSE06": {"s": 0.003, "p": 0.014, "d": 0.001}, "isotropic_a_MHz": {"HSE06": -11.1, "DD-PBE0": -10.4, "r²SCAN": -11.3, "PBEsol": -9.55, "PBEsol on the mesh": -7.5}, "axial_b_MHz": {"HSE06": -1.64, "DD-PBE0": -1.36, "r²SCAN": -1.45, "PBEsol": -1.2, "PBEsol on the mesh": -0.95}, "principal_values_in_HSE06_MHz": [-14.4, -9.78, -9.16], "axis_of_b_in_HSE06": "0.65 0.65 -0.39"}, {"nucleus": "⁷³Ge", "count": 3, "place_Å": "2.38 2.38 -0.63", "from_the_nearest_atom_with_the_most_spin_Å": 5.68, "neighbours": "4 Ge at 2.43 to 2.61 Å and 1 Y at 2.92 Å", "spin_on_each_atom": {"HSE06": 0.034, "DD-PBE0": 0.03, "r²SCAN": 0.032, "PBEsol": 0.026, "PBEsol on the mesh": 0.022}, "spin_in_its_sphere_in_HSE06": {"s": 0.002, "p": 0.017, "d": 0.001}, "isotropic_a_MHz": {"HSE06": -6.51, "DD-PBE0": -5.3, "r²SCAN": -6.67, "PBEsol": -5.28, "PBEsol on the mesh": -4.16}, "axial_b_MHz": {"HSE06": -1.9, "DD-PBE0": -1.64, "r²SCAN": -1.82, "PBEsol": -1.42, "PBEsol on the mesh": -1.09}, "principal_values_in_HSE06_MHz": [-10.3, -4.69, -4.53], "axis_of_b_in_HSE06": "0.59 0.59 0.55"}, {"nucleus": "⁷³Ge", "count": 3, "place_Å": "-4.65 -4.65 -1.87", "from_the_nearest_atom_with_the_most_spin_Å": 4.35, "neighbours": "4 Ge at 2.45 to 2.48 Å", "spin_on_each_atom": {"HSE06": 0.027, "DD-PBE0": 0.025, "r²SCAN": 0.026, "PBEsol": 0.023, "PBEsol on the mesh": 0.019}, "spin_in_its_sphere_in_HSE06": {"s": 0.002, "p": 0.015}, "isotropic_a_MHz": {"HSE06": -6.33, "DD-PBE0": -5.35, "r²SCAN": -6.59, "PBEsol": -5.07, "PBEsol on the mesh": -3.87}, "axial_b_MHz": {"HSE06": -1.62, "DD-PBE0": -1.46, "r²SCAN": -1.57, "PBEsol": -1.33, "PBEsol on the mesh": -0.98}, "principal_values_in_HSE06_MHz": [-9.58, -4.76, -4.67], "axis_of_b_in_HSE06": "0.60 0.60 0.54"}], "agreement_between_methods": {"about": "Each is against HSE06. The overlap is 1 − Σ|s − s′|/Σ(|s| + |s′|) over all atoms, and is 1 where their spins are the same. The counts and the mean are over the shells above that have a principal value of 5 MHz or more in HSE06, and the mean is of the changes' sizes, in the principal value whose axis lies nearest to that of HSE06's largest.", "DD-PBE0": {"overlap_of_the_atoms'_spins": 0.9, "shells_with_the_same_sign_of_a": "6 of 6", "same_strongest_shell": true, "mean_change_in_the_largest_principal_value_percent": 17}, "r²SCAN": {"overlap_of_the_atoms'_spins": 0.94, "shells_with_the_same_sign_of_a": "6 of 6", "same_strongest_shell": true, "mean_change_in_the_largest_principal_value_percent": 4}, "PBEsol": {"overlap_of_the_atoms'_spins": 0.82, "shells_with_the_same_sign_of_a": "6 of 6", "same_strongest_shell": true, "mean_change_in_the_largest_principal_value_percent": 26}}, "host_crystal": {"space_group": "Fd-3m", "primitive_cell_Å": ["0.0000 2.8289 -2.8289", "-2.8285 -2.8288 0.0000", "0.0000 2.8289 2.8289"], "supercell_matrix": [[3, 6, 3], [3, 0, 3], [3, 0, -3]], "nearest_image_Å": 17}, "run_times": ["a rough start in PBEsol or PBEsol+U, an HSE06 relaxation, and the couplings in HSE06 and then in the three other methods, and in PBEsol on a mesh, in VASP (216 atoms): 39,784 s on 32 vCPUs (AMD EPYC)."]}